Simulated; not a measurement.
{"formula": "Pd3CuAg", "space_group": "P-1", "property": "Bader charges", "method": {"name": "r²SCAN, with Bader's analysis of the density", "program": "our DFT code", "known_error": "In our tests on over 100 crystals, our DFT code's and VASP's mean charges of an element differed by 0.01 e in the median, and by about 0.3 e at most, in perchlorates, where our DFT code's match a calculation with all the electrons."}, "notes": ["A Bader charge is not an oxidation state: in a salt it's usually smaller, and in an alloy it also counts how the atoms share the space.", "Our own script averages the atoms' charges, and gives any maximum of the density on a bond between two like atoms of a non-metal or metalloid to those atoms.", "Electrons between the atoms, as in an electride, count as an atom's unless the density has a maximum there."], "values": {"mean_charges_e": {"Pd": -0.13, "Cu": 0.26, "Ag": 0.12}, "mean_basin_volumes_Å3": {"Pd": 15.7, "Cu": 11.6, "Ag": 15.1}}, "structure": {"cell": {"a": 4.764, "b": 4.778, "c": 7.263, "alpha": 108.63, "beta": 103.04, "gamma": 99.55}, "sites": [["Pd", "2i", 0.0359, 0.097, 0.3369], ["Pd", "2i", 0.2569, 0.4961, 0.7609], ["Pd", "2i", 0.4316, 0.898, 0.1408], ["Cu", "2i", 0.1478, 0.2983, 0.0472], ["Ag", "2i", 0.346, 0.6976, 0.4472]], "relaxed_in": "r²SCAN", "starting_structure": "a calculated one from the Alexandria database"}, "ground_state": {"method": "r²SCAN", "program": "our DFT code", "energy_above_hull_meV_per_atom": 30, "magnetic_order": "none"}, "run_times": {"this_property": ["Our DFT code, r²SCAN single point with Bader charges (10 atoms, 672 k-points): 33 s on 16 vCPUs (AMD EPYC)."]}}